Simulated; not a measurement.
{"formula": "K2SrCdSb2", "space_group": "Pmc2_1", "property": "relaxed structure and formation energy", "method": {"name": "r²SCAN+rVV10", "program": "dft", "known_error": "On compounds with a large volume per atom in our tests, it missed measured formation enthalpies by 0.06 eV per atom and volumes by 1.7% on average."}, "notes": ["A learned potential took the relaxation's first steps, and DFT finished it. No distortion of lower symmetry was looked for, except any that an order of spins or orbitals brings, so the crystal may be unstable against one.", "The values with spin–orbit coupling rest on a further run, with no atom moved. All the others leave it out.", "The hull is built from a list of measured and predicted phases of these elements, in the same method. Most of those were relaxed by a learned potential and then loosely by DFT, which in a few left the potential's cell as it was.", "A label such as K1 counts that element's sites, in the structure's order.", "Our list of phases has no other structure of this formula, so none was compared.", "Without spin–orbit coupling, a narrow gap in r²SCAN+rVV10 of a compound of Sb, Te, Hg or Tl can be too wide as well as too narrow.", "With spin–orbit coupling a gap in r²SCAN+rVV10 is usually too narrow, so it needn't be nearer the real one than the gap without."], "values": {"formation_energy_eV_per_atom": -0.784, "energy_above_hull_meV_per_atom": 0, "cohesive_energy_eV_per_atom": 2.57, "band_gap_eV": 0.71, "gap_is_direct": true, "least_direct_gap_eV": 0.71, "density_g_per_cm3": 4.36, "volume_Å3_per_atom": 33.13, "magnetic_order": "none", "formation_energy_with_spin_orbit_eV_per_atom": -0.785, "band_gap_with_spin_orbit_eV": 0.55, "least_direct_gap_with_spin_orbit_eV": 0.55, "dimensions_of_bonding": 3, "is_polar": true, "nearest_neighbours_Å": {"Cd–Sb": 2.94, "Sr–Sb": 3.34, "K–Sb": 3.36}, "neighbours": {"K1": "4 Sb (1 at 3.36, 2 at 3.37 and 1 at 3.48 Å), 4 K (2 at 3.66 and 2 at 3.73 Å), 2 Cd at 3.89 Å and 2 Sr at 3.99 and 4.03 Å", "K2": "5 Sb (2 at 3.51, 1 at 3.73 and 2 at 4.00 Å), 6 K (2 at 3.66, 2 at 3.73 and 2 at 4.36 Å) and 2 Cd at 3.91 and 4.08 Å", "Sr": "5 Sb (1 at 3.34, 2 at 3.39 and 2 at 3.46 Å), 4 Cd (2 at 3.53 and 2 at 3.96 Å) and 2 K at 3.99 and 4.03 Å [1 more Sb at 4.12 Å]", "Cd": "4 Sb (2 at 2.94, 1 at 3.01 and 1 at 3.09 Å), 4 Sr (2 at 3.53 and 2 at 3.96 Å) and 4 K (2 at 3.89, 1 at 3.91 and 1 at 4.08 Å)", "Sb1": "2 Cd at 2.94 Å (114° apart), 1 Sr at 3.34 Å and 6 K (4 at 3.36 to 3.51 and 2 at 4.00 Å)", "Sb2": "2 Cd at 3.01 and 3.09 Å, 3 K (2 at 3.37 and 1 at 3.73 Å) and 4 Sr (2 at 3.39 and 2 at 3.46 Å)"}, "lowest_mixture_of_other_formulas": [{"formula": "KSr2Cd2Sb3", "space_group": "Pnma", "share_of_atoms": 0.5, "formation_energy_eV_per_atom": -0.859, "structure_is_from": "the Materials Project"}, {"formula": "K11Cd2Sb5", "space_group": "P-1", "share_of_atoms": 0.375, "formation_energy_eV_per_atom": -0.569, "structure_is_from": "the Materials Project"}, {"formula": "KSrSb", "space_group": "Pnma", "share_of_atoms": 0.125, "formation_energy_eV_per_atom": -0.984, "structure_is_from": "OQMD"}], "energy_above_that_mixture_meV_per_atom": -18}, "structure": {"cell": {"a": 4.938, "b": 9.835, "c": 8.186}, "sites": [["K", "2a", 0, 0.1617, 0], ["K", "2b", 0.5, 0.0768, 0.3144], ["Sr", "2a", 0, 0.4542, 0.3439], ["Cd", "2b", 0.5, 0.3241, 0.6886], ["Sb", "2a", 0, 0.1841, 0.5908], ["Sb", "2b", 0.5, 0.39, 0.0582]], "relaxed_in": "r²SCAN+rVV10", "before_relaxation": {"source": "a calculated one from the Materials Project", "space_group": "Pmc2_1", "cell": {"a": 4.997, "b": 9.973, "c": 8.326}, "sites": [["K", "2a", 0, 0.1624, 0], ["K", "2b", 0.5, 0.0777, 0.3161], ["Sr", "2a", 0, 0.4541, 0.3449], ["Cd", "2b", 0.5, 0.3244, 0.6891], ["Sb", "2a", 0, 0.1849, 0.5915], ["Sb", "2b", 0.5, 0.3904, 0.0585]]}}, "notes_on_the_results": {"notes": ["The formation energy is relative to bcc K, fcc Sr (ferromagnetic in r²SCAN+rVV10, unlike the real metal; the moments lower it by about 8 meV per atom), hcp Cd and rhombohedral Sb.", "The relaxed crystal is itself among the listed phases, one from the Materials Project, and the Materials Project or the COD lists a sample in its space group.", "No moments survive from a start with parallel spins.", "The band gap is direct, at Γ."]}, "run_times": {"relaxation_and_ground_state": ["r²SCAN+rVV10 single point, 4 runs (12 atoms): from 23 s (45 k-points) to 83 s (24 k-points, spin-polarised) on 4 vCPUs (AMD EPYC), summing to 2.9 min.", "r²SCAN+rVV10 relaxation (12 atoms, 54 k-points, 5 steps): 32 s on 16 vCPUs (AMD EPYC).", "r²SCAN+rVV10 single point with band energies (12 atoms, 60 k-points, bands at 87 k-points): 20 s on 16 vCPUs (AMD EPYC).", "r²SCAN+rVV10 single point with band energies (12 atoms, 60 k-points, bands at 8 k-points): 37 s on 4 vCPUs (AMD EPYC).", "r²SCAN+rVV10+SOC single point with band energies, 2 runs (12 atoms, 45 k-points): 1.8 min (bands at 13 k-points) and 4.5 min (with a search for the band edges) on 16 vCPUs.", "Together these used 2.1 vCPU-hours."]}}